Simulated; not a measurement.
{"formula": "MgCd3Te4", "space_group": "P-43m", "property": "surface energy and band edges", "of": {"face": "(1 1 0)", "terminations": ["Cd2Te2, with MgCdTe2 at 2.30 Å beneath it as cut", "MgCdTe2, with Cd2Te2 at 2.30 Å beneath it as cut"]}, "method": {"name": "r²SCAN+rVV10 on a slab, with HSE06 for the band edges that are marked so", "program": "dft", "known_error": "In our tests on ten faces, ionisation energies were on average 0.4 eV off in HSE06 and 0.8 in r²SCAN, and up to 1.1 and 1.7 too low (MgO), and seven faces' affinities 0.3 and 0.4 eV off on average, and up to 0.9 and 1.2; the surface energy is untested."}, "notes": ["The cut breaks 5.0 Cd–Te (2.82 Å) and 1.7 Mg–Te (2.78 Å) bonds per nm², for the two new faces together.", "The slab's two sides differ, so its energy and stress are their means, and any pair of numbers is in the order of the terminations.", "The slab is bare and stoichiometric. A learned potential (PET-OMat) chose its cut and starting positions, from which r²SCAN+rVV10 relaxed it, with its middle held. A reconstruction may have been missed.", "The remaining notes are on the crystal's structure and ground state.", "The gap in r²SCAN+rVV10 is typically 20 to 30% too narrow, by our tests.", "With spin–orbit coupling a gap in r²SCAN+rVV10 is usually too narrow, so it needn't be nearer the real one than the gap without."], "values": {"mean_surface_energy_J_per_m2": 0.4, "ionisation_energy_eV": [5.75, 5.67], "electron_affinity_eV": [4.12, 4.04], "ionisation_energy_hse06_eV": [5.97, 5.9], "electron_affinity_hse06_eV": [3.97, 3.9], "mean_tensile_surface_stress_averaged_over_directions_N_per_m": 0.3, "outer_atoms_move_out_from_slab_middle_A": [{"Te": 0.21, "Cd": -0.6}, {"Cd": -0.57, "Mg": -0.55, "Te": 0.23}]}, "structure": {"cell": {"a": 6.496}, "sites": [["Mg", "1a", 0, 0, 0], ["Cd", "3c", 0, 0.5, 0.5], ["Te", "4e", 0.2472, 0.2472, 0.2472]], "relaxed_in": "r²SCAN+rVV10", "starting_structure": "an ordered model of a disordered alloy, made by putting other elements into a structure from the Materials Project or the Crystallography Open Database and relaxing it with the learned potential PET-OMat", "slab": {"atoms": 40, "thickness_A": 23.0, "surface_cell": {"a": 6.5, "b": 9.19, "gamma": 90.0}}}, "ground_state": {"method": "r²SCAN+rVV10", "program": "dft", "energy_above_hull_meV_per_atom": 2, "magnetic_order": "none"}, "notes_on_the_results": {"notes": ["The values leave out spin–orbit coupling, which takes the crystal's gap from 1.63 to 1.37 eV, and can move both band edges."]}, "run_times": {"this_property": ["The learned potential PET-OMat, first guess at the structure, which DFT may not use (8 atoms): 7 s on 4 vCPUs (AMD EPYC).", "The learned potential PET-OMat, screening and relaxations of candidate slabs, 3 runs (at most 128 atoms): from 31 s (1 face) to 3.3 min (9 faces) on 16 vCPUs (AMD EPYC), summing to 5.3 min.", "r²SCAN+rVV10 single point, 8 runs (cell with vacuum): from 13 s (32 atoms, 2 k-points) to 55 s (48 atoms, 8 k-points) on 16 vCPUs (AMD EPYC), summing to 4.2 min.", "r²SCAN+rVV10 single point, 6 runs: from 11 s (8 atoms, 72 k-points) to 31 s (16 atoms, 16 k-points, cell with vacuum) on 4 vCPUs (AMD EPYC), summing to 1.8 min.", "r²SCAN+rVV10 relaxation in a fixed cell, 6 runs (cell with vacuum): from 12 s (16 atoms, 9 k-points, 6 steps) to 91 s (48 atoms, 6 k-points, 6 steps) on 16 vCPUs (AMD EPYC), summing to 4.0 min.", "r²SCAN+rVV10 single point with band energies, 3 runs (cell with vacuum): from 21 s (24 atoms, 16 k-points, bands at 11 k-points) to 2.3 min (48 atoms, 8 k-points, bands at 17 k-points) on 16 vCPUs (AMD EPYC), summing to 3.9 min.", "r²SCAN+rVV10 single point with band energies (8 atoms, 32 k-points, bands at 1 k-point): 6 s on 4 vCPUs (AMD EPYC).", "HSE06 single point with band energies (8 atoms, 32 k-points, bands at 1 k-point): 28 s on 16 vCPUs (AMD EPYC).", "HSE06 single point, 3 runs (cell with vacuum): from 2.0 min (16 atoms, 4 k-points) to 9.8 min (24 atoms, 4 k-points) on 16 vCPUs (AMD EPYC), summing to 20 min.", "Together these used 10 vCPU-hours.", "These runs were for 3 cuts of its faces together."]}}